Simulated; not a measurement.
{"material": "amorphous Ge₉Te₆₃Se₂₈", "family": "selector and phase-change alloys", "design": {"base": "Te", "second": "Ge", "second_percent": 9, "third": "Se", "third_percent": 28, "fourth": null, "fourth_percent": 0}, "nominal_atomic_percent": {"Ge": 9.0, "Se": 28.0, "Te": 63.0}, "method": "One cell of this glass, which learned potentials quenched from the melt and DFT then relaxed. One cell's values scatter about the glass's. The melts were cooled under a load, which was chosen to bring six trial glasses near their measured densities. So fast a quench leaves more disorder than a real glass has, and the composition may really crystallise or unmix. VASP then calculated the cells in r²SCAN+rVV10 at one k-point, without spin. A cell counts as relaxed if no force is over 0.15 eV/Å. A learned potential proposes how the ions follow a strain or a field, and directions in which it slides are pinned. That can leave one cell's modulus a fifth too high. The moduli are Voigt's averages, an upper bound. Neighbours are counted within 0.4 Å of the sum of their covalent radii but not across four-membered rings, and their means are over the atoms. The mean bond length averages each kind of bond's median. The formation energy is from the elements' crystals and molecules, whose runs had their own cutoff and k-meshes, with no correction. The electrons' responses are plain r²SCAN's. The spectrum is of independent electrons on a finer mesh, with the empty bands raised by HSE06's shift. Tauc's line is fitted where α is 100,000 to 400,000 per cm. The index is at 1550 nm, from that spectrum alone. The index leaves out the defects' absorption, below the Tauc gap or under 0.25 eV in r²SCAN. A nearly gapless cell's index can be a fifth from the others'.", "check_against_measurements": {"summary": "Against measurements on chalcogenide films and glasses, this method's mean error, and its root-mean-square error in a change, were: density 3% low and 4% (32 cases, and 1 with no value); Young's modulus 14% low and 20% (32 cases); index 7% high and 11% (18 cases); dielectric constant κ 4% high and 24% (8 cases, and 2 with no value); Tauc gap 22% low and 29% (27 cases). Over amorphous materials of all sorts, they were 1% high and 2% for 50 bond lengths, and 1% high and 13% for 53 coordination numbers. Between like materials the Tauc gap did no better than predicting no change. There were too few cases to judge dielectric constant κ. No formation energy or thermal conductivity was compared.", "properties": {"density": {"bar": "met", "least_change_taken_as_resolved": "10%"}, "Young's modulus": {"bar": "missed, with an error in a change of 20%, against a bar of 13% and 44% for predicting no change", "least_change_taken_as_resolved": "22%"}, "refractive index": {"bar": "missed, with an error in a change of 11%, against a bar of 3.5% and 22% for predicting no change", "least_change_taken_as_resolved": "13%"}, "mean bond length": {"bar": "missed, with an error in a change of 2.7% among films, against a bar of 2% and 22% for predicting no change", "least_change_taken_as_resolved": "4%"}, "mean coordination number": {"bar": "missed, with an error in a change of 13% (15% among films), against a bar of 10% and 69% for predicting no change", "least_change_taken_as_resolved": "17%"}}, "failed": {"Tauc gap, between like materials": "an error in a change of 29%, against a bar of 9% and 24% for predicting no change"}}, "atoms_in_the_cell": {"Ge": 9, "Se": 28, "Te": 63}, "density_g_per_cm3": 5.257, "youngs_modulus_gpa": 16.98, "mean_coordination": 2.28, "mean_bond_length_angstrom": 2.645, "formation_energy_ev_per_atom": 0.052, "refractive_index": 4.079, "tauc_gap_ev": 0.739, "bulk_modulus_gpa": 13.127, "shear_modulus_gpa": 6.61, "hse06_gap_between_levels_at_gamma_ev": 0.307, "failures": ["It gave no response to a field. Its gap in r²SCAN is under 0.25 eV, which is too narrow for a finite field."], "structure_from_the_learned_potential": {"cubic_cell_side_angstrom": 15.043, "positions_angstrom": {"Ge": [[14.97, 11.647, 9.94], [0.613, 2.742, 10.878], [1.165, 6.608, 13.048], [11.806, 7.397, 0.075], [9.359, 11.537, 4.424], [1.858, 11.239, 13.642], [11.971, 11.889, 2.848], [14.067, 12.259, 0.597], [1.336, 14.993, 9.878]], "Se": [[1.992, 11.196, 10.994], [6.135, 4.434, 9.905], [12.642, 6.489, 13.04], [11.044, 13.263, 4.592], [13.241, 1.119, 1.977], [0.383, 14.217, 0.316], [5.662, 12.089, 5.571], [14.828, 0.606, 11.55], [1.793, 4.11, 1.326], [1.612, 13.668, 13.42], [13.135, 12.031, 11.354], [0.391, 13.438, 8.383], [10.491, 9.218, 14.743], [14.321, 11.72, 2.93], [2.257, 3.092, 12.577], [14.089, 4.347, 10.275], [7.793, 14.73, 14.97], [14.473, 9.955, 8.309], [1.687, 2.054, 8.827], [9.827, 5.295, 2.942], [10.69, 9.938, 3.261], [14.592, 10.564, 14.113], [11.742, 12.721, 0.632], [7.544, 12.381, 3.185], [5.124, 7.051, 5.068], [4.469, 9.228, 7.632], [3.5, 14.132, 10.479], [13.606, 8.114, 1.567]], "Te": [[6.498, 9.345, 10.471], [7.681, 6.302, 1.735], [12.782, 2.038, 4.34], [2.125, 8.271, 9.629], [6.659, 14.285, 6.548], [12.549, 2.305, 8.828], [1.636, 0.413, 5.571], [4.54, 5.349, 3.351], [10.459, 14.824, 11.686], [7.366, 0.383, 10.422], [13.427, 6.233, 3.278], [5.126, 0.822, 4.856], [8.544, 10.695, 6.738], [8.191, 1.84, 8.129], [14.285, 5.957, 7.535], [11.126, 2.453, 11.218], [8.689, 9.235, 12.424], [6.378, 6.023, 11.923], [3.806, 0.586, 0.166], [6.888, 12.015, 9.95], [6.408, 2.383, 12.656], [4.705, 1.295, 9.84], [2.007, 6.078, 7.771], [14.435, 5.012, 14.142], [11.0, 9.4, 7.034], [4.11, 9.756, 2.725], [9.05, 5.733, 12.578], [13.976, 7.875, 5.488], [7.336, 8.494, 3.323], [6.39, 8.11, 14.557], [4.988, 13.225, 0.845], [5.416, 5.934, 7.801], [2.653, 11.831, 1.593], [3.887, 11.596, 7.463], [5.942, 12.751, 12.477], [1.365, 3.29, 5.199], [1.7, 11.644, 5.561], [5.022, 3.331, 6.635], [7.216, 10.369, 1.157], [1.714, 5.741, 3.267], [1.764, 1.852, 2.888], [5.609, 2.199, 1.543], [10.723, 5.24, 8.971], [9.206, 14.731, 2.033], [10.549, 0.543, 7.574], [8.388, 12.372, 13.722], [1.988, 9.189, 4.493], [11.036, 1.513, 0.787], [11.625, 13.402, 9.603], [9.006, 7.436, 9.003], [10.583, 9.318, 10.281], [2.28, 7.803, 0.064], [8.294, 5.868, 5.799], [8.869, 3.118, 13.662], [14.887, 7.916, 11.224], [12.882, 11.46, 6.882], [3.989, 9.265, 13.568], [11.218, 4.918, 0.833], [10.914, 5.062, 6.189], [13.842, 0.084, 5.865], [5.257, 4.117, 14.619], [7.274, 3.367, 4.991], [2.925, 5.348, 11.582]]}}, "structure_relaxed_by_dft": {"cubic_cell_side_angstrom": 15.102, "positions_angstrom": {"Ge": [[14.852, 11.843, 9.804], [0.682, 2.828, 11.074], [1.154, 6.704, 13.162], [11.705, 7.275, 0.028], [9.375, 11.595, 4.521], [1.625, 11.332, 13.383], [12.053, 11.878, 2.945], [14.162, 12.193, 0.672], [1.309, 0.047, 10.016]], "Se": [[1.791, 11.353, 10.938], [5.806, 4.127, 10.242], [12.672, 6.371, 13.107], [11.063, 13.32, 4.621], [13.353, 1.186, 1.831], [0.409, 14.167, 0.42], [5.907, 12.058, 5.902], [14.894, 0.712, 11.744], [1.853, 4.108, 1.164], [1.594, 13.721, 13.523], [12.851, 11.936, 11.058], [0.16, 13.785, 8.45], [10.572, 9.247, 14.713], [14.402, 11.577, 3.002], [2.382, 3.215, 12.697], [14.15, 4.388, 10.467], [7.801, 14.691, 14.997], [14.681, 10.105, 8.161], [1.692, 2.152, 8.982], [9.8, 4.837, 2.828], [10.74, 9.931, 3.481], [14.593, 10.563, 14.106], [11.827, 12.674, 0.719], [7.528, 12.361, 3.224], [5.392, 7.302, 4.649], [4.486, 9.134, 7.59], [3.49, 14.148, 10.416], [13.35, 8.142, 1.592]], "Te": [[6.478, 9.227, 10.564], [8.035, 6.453, 1.419], [12.713, 2.398, 4.029], [2.077, 8.208, 9.668], [6.82, 14.415, 6.237], [12.733, 2.437, 8.92], [1.327, 0.805, 5.701], [4.747, 5.312, 3.271], [10.497, 14.965, 11.738], [7.475, 0.282, 10.471], [13.786, 6.071, 3.016], [4.889, 0.604, 4.765], [8.448, 10.799, 6.831], [8.584, 2.54, 9.201], [14.298, 6.162, 7.422], [11.684, 2.395, 11.526], [8.564, 9.203, 12.642], [6.228, 5.995, 12.088], [3.805, 0.613, 0.263], [7.041, 11.885, 10.105], [6.325, 2.262, 12.832], [4.864, 1.048, 9.496], [1.943, 6.093, 7.75], [14.559, 5.09, 14.378], [11.074, 9.48, 7.285], [4.148, 9.836, 2.912], [8.946, 5.497, 12.142], [13.989, 7.804, 5.224], [7.627, 8.336, 3.334], [6.593, 8.2, 14.458], [4.951, 13.255, 0.828], [5.506, 5.578, 8.086], [2.695, 12.012, 1.915], [4.168, 11.52, 7.91], [5.877, 12.734, 12.543], [1.33, 3.641, 5.102], [2.107, 12.041, 5.867], [5.055, 3.129, 6.664], [7.32, 10.504, 1.269], [1.891, 5.887, 2.947], [1.636, 1.898, 2.957], [5.539, 2.185, 1.754], [10.886, 5.092, 8.869], [9.317, 14.764, 1.915], [10.371, 1.03, 7.735], [8.257, 12.213, 13.947], [2.122, 9.585, 4.83], [11.177, 1.282, 0.509], [11.458, 13.645, 9.527], [9.029, 7.278, 8.988], [10.773, 9.145, 10.097], [2.386, 7.96, 0.016], [8.335, 5.562, 5.732], [8.825, 3.126, 13.641], [14.904, 7.967, 11.295], [12.965, 11.503, 6.809], [3.757, 9.8, 13.633], [11.153, 4.762, 0.657], [11.01, 5.058, 6.055], [13.573, 0.54, 5.79], [5.348, 4.053, 14.79], [7.317, 3.071, 5.024], [2.876, 5.498, 11.583]]}}, "run_times": ["melt and quench on a learned NEP in LAMMPS, and an anneal on PET-MAD-S 1.6, 6 runs (100 atoms): 930 to 1,749 s each on 4 vCPUs (AMD EPYC).", "r²SCAN+rVV10 relaxation in VASP, 6 runs (100 atoms): 880 to 2,850 s each on 16 vCPUs (AMD EPYC, Intel Xeon).", "a step, with no result, 3 runs: 69 to 236 s each on 16 vCPUs (AMD EPYC, Intel Xeon).", "r²SCAN+rVV10 elastic constants in VASP, 5 runs (100 atoms): 1,141 to 2,037 s each on 16 vCPUs (AMD EPYC, Intel Xeon).", "HSE06 levels in VASP, 3 runs (100 atoms): 210 to 324 s each on 16 vCPUs (AMD EPYC, Intel Xeon).", "r²SCAN optical spectrum in VASP, 3 runs (100 atoms): 576 to 1,051 s each on 16 vCPUs (AMD EPYC, Intel Xeon)."]}